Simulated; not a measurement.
{"formula": "K3USn2Se6", "space_group": "C2/m", "property": "band gap", "method": {"name": "HSE06, without phonons or spin–orbit coupling", "program": "dft", "known_error": "We have no test on such magnets, and in our tests on four magnetic dioxides of actinides HSE06 missed the measured gap by 0.3 eV on average."}, "notes": ["Whether the gap is direct is judged in the zone of the magnetic cell, which is twice as large as the crystal's primitive cell and folds its bands.", "Spin–orbit coupling, which is left out, splits a partly filled f shell, and may change this gap markedly.", "The remaining notes are on the crystal's structure and ground state.", "A partly filled 5f shell has several states in r²SCAN, and a calculation can end in one that is up to 0.1 eV per atom above the lowest, with another gap and another ranking of the magnetic orders.", "The ground state's moments on uranium are the spins alone, without the orbital moments that spin–orbit coupling brings. The real moments on uranium, and their order, may be quite different, or they may vanish.", "r²SCAN puts the filled 5f levels of uranium too high and the empty ones too low, so the real gap may be much wider than r²SCAN's.", "r²SCAN+rVV10 can choose the wrong magnetic order, or give one to a crystal that really has none."], "values": {"band_gap_eV": 1.26, "gap_type": "indirect", "least_direct_gap_eV": 1.32, "band_gap_with_spin_orbit_eV": null}, "structure": {"cell": {"a": 7.474, "b": 12.929, "c": 7.775, "beta": 108.63}, "sites": [["K", "2a", 0, 0, 0], ["K", "4g", 0, 0.3249, 0], ["U", "2d", 0, 0.5, 0.5], ["Sn", "4h", 0, 0.1651, 0.5], ["Se", "4i", 0.2592, 0, 0.7085], ["Se", "8j", 0.2242, 0.3442, 0.7062]], "relaxed_in": "r²SCAN+rVV10", "starting_structure": "a calculated one from the Alexandria database"}, "ground_state": {"method": "r²SCAN+rVV10", "program": "dft", "energy_above_hull_meV_per_atom": 0, "band_gap_eV": 0.78, "band_gap_with_spin_orbit_eV": 0.7, "magnetic_order": "antiferromagnetic"}, "notes_on_the_results": {"notes": ["HSE06 with spin–orbit coupling isn't set up here for magnets. The change that the coupling makes in r²SCAN+rVV10 would leave a gap of 1.19 eV, but what it does to this partly filled shell there needn't hold in HSE06."]}, "run_times": {"this_property": ["HSE06 single point with band energies, 2 runs (24 atoms, 12 k-points, bands at 8 k-points, spin-polarised): 23 to 50 min each on 32 vCPUs (Intel Xeon).", "PBEsol+U single point, with its SCF unconverged (24 atoms, 4 k-points, spin-polarised): 2.2 min on 4 vCPUs (Intel Xeon).", "PBEsol+U single point, 2 runs (24 atoms, 4 k-points, spin-polarised): 34 s to 8.0 min each on 4 vCPUs (Intel Xeon).", "PBEsol+U search for the lowest filling of the orbitals (24 atoms, 4 k-points, spin-polarised, light settings): 9.1 min on 4 vCPUs (Intel Xeon).", "Together these used 40 vCPU-hours."]}}